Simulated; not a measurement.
{"material": "amorphous Si₉₅Mg₅ oxynitride with 95% N", "family": "silicate glasses and oxynitrides", "design": {"base": "Si", "second": "Mg", "second_percent": 5, "third": null, "third_percent": 0, "fourth": null, "fourth_percent": 0, "nitrogen": 95}, "nominal_atomic_percent": {"Mg": 2.15, "N": 54.09, "O": 2.85, "Si": 40.91}, "method": "One cell of this glass, which learned potentials quenched from the melt and DFT then relaxed. One cell's values scatter about the glass's. Springs kept the hot anions from pairing. So fast a quench leaves more disorder than a real glass has, and the composition may really crystallise or unmix. VASP then calculated the cells in r²SCAN+rVV10 at one k-point, without spin. A cell counts as relaxed if no force is over 0.15 eV/Å. A learned potential proposes how the ions follow a strain or a field, and directions in which it slides are pinned. That can leave one cell's modulus a fifth too high. The moduli are Voigt's averages, an upper bound. Neighbours are counted within 1.32 times the cation's usual distance to its three nearest anions, and their means are over the cations. The mean bond length averages each kind of bond's median. The formation energy is from the elements' crystals and molecules, whose runs had their own cutoff and k-meshes, with no correction. The electrons' responses are plain r²SCAN's. The spectrum is of independent electrons on a finer mesh, with the empty bands raised by HSE06's shift. Tauc's line is fitted where α is 30,000 to 200,000 per cm, and no gap is given where it ends well below the cells' lowest transitions. The index is at 633 nm, from ε∞ in a finite field, with that spectrum's dispersion.", "check_against_measurements": {"summary": "Against measurements on dense films and bulk glasses of oxides and oxynitrides, this method's mean error, and its root-mean-square error in a change, were: density 1% low and 5% (45 cases); Young's modulus 18% low and 21% (29 cases); index 1% high and 3% (34 cases); dielectric constant κ 3% low and 37% (76 cases); Tauc gap 13% low and 23% (31 cases, and 1 with no value). Over amorphous materials of all sorts, they were 1% high and 2% for 50 bond lengths, and 1% high and 13% for 53 coordination numbers. No formation energy or thermal conductivity was compared.", "properties": {"density": {"bar": "met", "least_change_taken_as_resolved": "12%"}, "Young's modulus": {"bar": "missed, with an error in a change of 21% (23% among films), against a bar of 11% and 64% for predicting no change", "least_change_taken_as_resolved": "26%"}, "refractive index": {"bar": "missed, with an error in a change of 4.1% among films, against a bar of 3.5% and 19% for predicting no change", "least_change_taken_as_resolved": "7%"}, "dielectric constant κ": {"bar": "missed, with an error in a change of 37% (45% among films), against a bar of 15% and 90% for predicting no change", "least_change_taken_as_resolved": "45%"}, "Tauc gap": {"bar": "missed, with an error in a change of 23%, against a bar of 9% and 39% for predicting no change", "least_change_taken_as_resolved": "26%"}, "mean bond length": {"bar": "missed, with an error in a change of 2.7% among films, against a bar of 2% and 22% for predicting no change", "least_change_taken_as_resolved": "4%"}, "mean coordination number": {"bar": "missed, with an error in a change of 13% (15% among films), against a bar of 10% and 69% for predicting no change", "least_change_taken_as_resolved": "17%"}}}, "atoms_in_the_cell": {"Mg": 2, "N": 54, "O": 3, "Si": 41}, "density_g_per_cm3": 2.968, "youngs_modulus_gpa": 233.108, "mean_coordination": 4.047, "mean_bond_length_angstrom": 1.757, "formation_energy_ev_per_atom": -1.134, "static_dielectric_constant": 8.54, "refractive_index": 2.007, "tauc_gap_ev": 4.448, "bulk_modulus_gpa": 152.705, "shear_modulus_gpa": 93.574, "electronic_dielectric_constant": 3.916, "hse06_gap_between_levels_at_gamma_ev": 4.288, "failures": [], "structure_from_the_learned_potential": {"cubic_cell_side_angstrom": 10.388, "positions_angstrom": {"Mg": [[6.325, 3.347, 9.399], [8.4, 0.686, 9.538]], "N": [[2.639, 1.544, 7.537], [10.254, 4.657, 9.731], [1.63, 4.938, 8.041], [2.811, 9.767, 6.078], [9.822, 2.823, 3.906], [1.63, 1.985, 2.24], [9.406, 4.597, 6.899], [4.43, 9.567, 8.131], [7.849, 2.255, 5.946], [1.353, 4.43, 2.525], [8.244, 6.919, 5.542], [3.204, 9.48, 3.728], [8.509, 3.934, 1.017], [4.607, 6.614, 7.263], [6.598, 2.827, 3.433], [10.332, 0.242, 2.378], [10.328, 7.061, 7.784], [6.374, 5.157, 1.991], [4.02, 3.615, 2.815], [1.189, 0.901, 4.87], [1.799, 9.159, 8.605], [3.942, 3.991, 7.592], [1.829, 7.09, 2.877], [6.143, 10.364, 10.339], [3.164, 8.736, 0.992], [3.99, 1.519, 4.865], [1.92, 3.52, 5.447], [6.662, 4.752, 6.906], [9.234, 9.436, 8.698], [6.045, 7.573, 0.187], [9.74, 6.504, 1.628], [9.914, 1.714, 0.022], [2.666, 6.221, 5.517], [5.881, 5.403, 9.437], [8.038, 4.66, 4.585], [8.306, 9.066, 0.986], [4.931, 8.399, 5.608], [4.248, 6.213, 1.826], [5.313, 5.786, 4.574], [1.883, 6.148, 0.481], [6.101, 0.151, 4.881], [4.728, 1.745, 9.301], [6.915, 0.333, 7.753], [8.441, 9.674, 6.095], [5.672, 9.063, 2.427], [0.502, 8.383, 4.909], [0.263, 5.601, 4.589], [6.275, 2.657, 0.774], [2.667, 3.462, 10.287], [8.45, 6.658, 9.922], [4.439, 1.015, 2.038], [6.806, 7.998, 7.96], [8.143, 2.914, 8.715], [8.296, 8.899, 3.622]], "O": [[0.422, 8.422, 0.056], [1.836, 0.412, 0.212], [7.568, 0.565, 2.593]], "Si": [[4.292, 10.03, 5.076], [4.277, 6.811, 5.55], [4.008, 9.706, 2.268], [9.015, 8.422, 5.074], [1.381, 6.896, 4.535], [7.017, 3.587, 1.877], [2.899, 7.121, 1.535], [9.226, 5.535, 5.452], [2.473, 1.853, 5.696], [8.037, 3.557, 7.15], [0.927, 5.97, 1.967], [6.524, 8.999, 0.918], [4.813, 2.161, 3.442], [5.528, 0.281, 8.754], [3.388, 2.667, 8.68], [6.871, 5.639, 5.348], [8.065, 2.984, 4.39], [0.204, 8.492, 8.487], [6.78, 9.787, 3.539], [5.572, 6.05, 0.766], [2.54, 4.718, 6.602], [8.828, 9.928, 2.38], [0.467, 1.497, 3.467], [1.93, 9.239, 10.306], [1.72, 4.82, 9.774], [5.216, 5.151, 7.801], [7.291, 0.63, 6.069], [9.095, 5.405, 0.509], [6.908, 6.907, 9.262], [1.737, 9.658, 4.777], [9.318, 7.804, 0.527], [5.315, 1.374, 0.616], [0.761, 4.015, 4.142], [7.96, 9.246, 7.662], [2.833, 10.157, 7.676], [5.193, 8.227, 7.307], [10.366, 5.445, 8.032], [2.552, 3.362, 1.818], [0.688, 1.168, 1.061], [9.248, 3.153, 10.002], [4.932, 5.122, 2.984]]}}, "structure_relaxed_by_dft": {"cubic_cell_side_angstrom": 10.39, "positions_angstrom": {"Mg": [[6.319, 3.331, 9.4], [8.437, 0.758, 9.416]], "N": [[2.631, 1.541, 7.538], [10.258, 4.664, 9.73], [1.635, 4.953, 8.043], [2.808, 9.768, 6.078], [9.824, 2.826, 3.909], [1.626, 1.985, 2.238], [9.415, 4.601, 6.903], [4.422, 9.568, 8.13], [7.85, 2.258, 5.953], [1.351, 4.429, 2.527], [8.236, 6.924, 5.526], [3.202, 9.481, 3.727], [8.525, 3.93, 1.022], [4.613, 6.608, 7.264], [6.599, 2.828, 3.441], [10.32, 0.255, 2.359], [10.326, 7.068, 7.771], [6.369, 5.141, 1.993], [4.021, 3.615, 2.821], [1.184, 0.898, 4.866], [1.794, 9.161, 8.61], [3.937, 3.988, 7.598], [1.833, 7.096, 2.878], [6.112, 10.35, 10.354], [3.177, 8.737, 0.985], [3.991, 1.517, 4.879], [1.912, 3.519, 5.455], [6.664, 4.751, 6.908], [9.227, 9.426, 8.713], [6.042, 7.564, 0.184], [9.745, 6.502, 1.635], [9.944, 1.719, 10.371], [2.669, 6.218, 5.515], [5.878, 5.393, 9.445], [8.043, 4.661, 4.598], [8.294, 9.056, 0.985], [4.919, 8.405, 5.614], [4.256, 6.221, 1.836], [5.315, 5.79, 4.579], [1.894, 6.151, 0.485], [6.103, 0.147, 4.889], [4.726, 1.747, 9.309], [6.918, 0.327, 7.762], [8.45, 9.68, 6.101], [5.668, 9.053, 2.436], [0.5, 8.387, 4.902], [0.262, 5.606, 4.586], [6.298, 2.642, 0.772], [2.662, 3.464, 10.289], [8.456, 6.658, 9.922], [4.436, 1.016, 2.051], [6.802, 7.992, 7.959], [8.149, 2.914, 8.718], [8.306, 8.926, 3.626]], "O": [[0.419, 8.433, 0.075], [1.847, 0.41, 0.214], [7.546, 0.565, 2.578]], "Si": [[4.288, 10.035, 5.08], [4.275, 6.812, 5.552], [4.013, 9.702, 2.268], [9.022, 8.43, 5.069], [1.384, 6.898, 4.535], [7.029, 3.578, 1.877], [2.906, 7.127, 1.54], [9.233, 5.544, 5.457], [2.464, 1.85, 5.704], [8.043, 3.566, 7.149], [0.931, 5.97, 1.973], [6.519, 8.989, 0.925], [4.816, 2.163, 3.45], [5.525, 0.276, 8.765], [3.377, 2.665, 8.686], [6.877, 5.649, 5.348], [8.068, 2.987, 4.394], [0.2, 8.496, 8.486], [6.774, 9.783, 3.545], [5.573, 6.046, 0.772], [2.542, 4.719, 6.603], [8.816, 9.939, 2.362], [0.462, 1.494, 3.463], [1.931, 9.235, 10.311], [1.726, 4.83, 9.776], [5.219, 5.144, 7.803], [7.295, 0.63, 6.075], [9.096, 5.409, 0.517], [6.912, 6.901, 9.264], [1.738, 9.659, 4.773], [9.315, 7.802, 0.537], [5.321, 1.374, 0.631], [0.761, 4.02, 4.144], [7.963, 9.231, 7.661], [2.825, 10.158, 7.675], [5.188, 8.226, 7.31], [10.371, 5.454, 8.031], [2.553, 3.363, 1.824], [0.694, 1.176, 1.049], [9.26, 3.161, 10.005], [4.934, 5.118, 2.991]]}}, "run_times": ["melt and quench on the learned potential PET-MAD-S 1.6 (with VASP's single points, to correct its pressure), 6 runs (99 to 100 atoms): 6,410 to 7,609 s each on 4 vCPUs (AMD EPYC).", "r²SCAN+rVV10 relaxation in VASP, 6 runs (99 to 100 atoms): 210 to 352 s each on 16 vCPUs (AMD EPYC, Intel Xeon).", "r²SCAN response to a field in VASP, 4 runs (100 atoms): 595 to 1,010 s each on 16 vCPUs (AMD EPYC, Intel Xeon).", "r²SCAN+rVV10 force constants in VASP, 4 runs (100 atoms): 359 to 501 s each on 16 vCPUs (AMD EPYC, Intel Xeon).", "r²SCAN+rVV10 elastic constants in VASP, 6 runs (99 to 100 atoms): 454 to 1,058 s each on 16 vCPUs (AMD EPYC, Intel Xeon).", "HSE06 levels in VASP, 4 runs (100 atoms): 85 to 123 s each on 16 vCPUs (AMD EPYC, Intel Xeon).", "r²SCAN optical spectrum in VASP, 4 runs (100 atoms): 371 to 705 s each on 16 vCPUs (AMD EPYC)."]}